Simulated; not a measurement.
{"formula": "Ti5CuSb3", "space_group": "P6_3/mcm", "property": "shifts of the vibrations at Γ with pressure", "method": {"name": "harmonic modes at Γ, from force constants by perturbation theory in r²SCAN, in cells with 2% less and more volume, with the shape and atoms relaxed", "program": "The DFT code, with our own scripts for the modes and their slopes", "known_error": "In our only test on a metal, Sb, the slope was nearly twice the measured one, while in 14 insulators without moments, half of 62 measured slopes, all under 10 cm⁻¹ per GPa, were met within 0.4."}, "notes": ["A Grüneisen parameter is −d ln ν/d ln V, and a slope is that times the frequency over the bulk modulus, both at zero pressure and 0 K.", "In our tests, two codes' Grüneisen parameters differed by up to 0.15 for lines above 170 cm⁻¹, and mostly by up to 0.4 for those from 90 to 150, and none under 90 was compared. For a line near 90 cm⁻¹ that pressure softens fast, they were −5.9 and −4.4.", "In our tests on 20 non-magnetic metals in r²SCAN, 1.5 times the k-points along each axis changed the highest line's Grüneisen parameter by 3% or less in 18, and by 10 and 14% in the other two.", "The k-points can move a metal's low modes far: in our tests a denser mesh raised one by half in one metal, and made a large imaginary one real in another.", "The values leave out spin–orbit coupling."], "caution": "Some of these results are doubtful; see the notes after them.", "structure": {"cell": {"a": 8.145, "c": 5.476}, "sites": [["Ti", "4d", "1/3", "2/3", 0], ["Ti", "6g", 0.2671, 0, 0.25], ["Cu", "2b", 0, 0, 0], ["Sb", "6g", 0.617, 0, 0.25]], "relaxed_in": "r²SCAN", "starting_structure": "a calculated one from the Materials Project"}, "values": {"highest_mode_slope_cm-1_per_GPa": 4.8, "highest_mode_gruneisen_parameter": 2.01, "least_gruneisen_parameter_of_modes_from_50_cm-1": 0.9, "modes": [{"frequency_cm-1": 77, "symmetry": "E2u", "allowed_in": "neither Raman nor infrared", "gruneisen_parameter": 1.1, "slope_cm-1_per_GPa": 0.6, "kinetic_energy_and_motion": "Sb 65%, Ti 24%"}, {"frequency_cm-1": 78, "symmetry": "B1u", "allowed_in": "neither Raman nor infrared", "gruneisen_parameter": 2.0, "slope_cm-1_per_GPa": 1.2, "kinetic_energy_and_motion": "Sb 41%, Ti 31%, Cu 28%"}, {"frequency_cm-1": 101, "symmetry": "A2g", "allowed_in": "neither Raman nor infrared", "gruneisen_parameter": 1.9, "slope_cm-1_per_GPa": 1.5, "kinetic_energy_and_motion": "Sb 69%, Ti 31%"}, {"frequency_cm-1": 111, "symmetry": "E1u", "allowed_in": "infrared", "gruneisen_parameter": 1.5, "slope_cm-1_per_GPa": 1.3, "kinetic_energy_and_motion": "Cu 54%, Ti 24%, Sb 22%"}, {"frequency_cm-1": 111, "symmetry": "E2g", "allowed_in": "Raman", "gruneisen_parameter": 1.6, "slope_cm-1_per_GPa": 1.4, "kinetic_energy_and_motion": "Sb 72%, Ti 28%"}, {"frequency_cm-1": 113, "symmetry": "E1g", "allowed_in": "Raman", "gruneisen_parameter": 0.9, "slope_cm-1_per_GPa": 0.8, "kinetic_energy_and_motion": "Sb 76%, Ti 24%"}, {"frequency_cm-1": 128, "symmetry": "A2u", "allowed_in": "infrared", "gruneisen_parameter": 1.6, "slope_cm-1_per_GPa": 1.6, "kinetic_energy_and_motion": "Cu 80%, Sb 16%"}, {"frequency_cm-1": 129, "symmetry": "B2g", "allowed_in": "neither Raman nor infrared", "gruneisen_parameter": 1.1, "slope_cm-1_per_GPa": 1.1, "kinetic_energy_and_motion": "Sb 76%, Ti 24%"}, {"frequency_cm-1": 135, "symmetry": "B2u", "allowed_in": "neither Raman nor infrared", "gruneisen_parameter": 1.4, "slope_cm-1_per_GPa": 1.5, "kinetic_energy_and_motion": "Sb 76%, Ti 24%"}, {"frequency_cm-1": 142, "symmetry": "A1g", "allowed_in": "Raman", "gruneisen_parameter": 1.4, "slope_cm-1_per_GPa": 1.5, "kinetic_energy_and_motion": "Sb 84%, Ti 16%"}, {"frequency_cm-1": 143, "symmetry": "E1u", "allowed_in": "infrared", "gruneisen_parameter": 1.6, "slope_cm-1_per_GPa": 1.8, "kinetic_energy_and_motion": "Sb 69%, Ti 18%"}, {"frequency_cm-1": 144, "symmetry": "E2u", "allowed_in": "neither Raman nor infrared", "gruneisen_parameter": 1.6, "slope_cm-1_per_GPa": 1.8, "kinetic_energy_and_motion": "Cu 80%, Sb 18%"}, {"frequency_cm-1": 145, "symmetry": "B1u", "allowed_in": "neither Raman nor infrared", "gruneisen_parameter": 2.2, "slope_cm-1_per_GPa": 2.4, "kinetic_energy_and_motion": "Cu 57%, Sb 42%"}, {"frequency_cm-1": 152, "symmetry": "E2g", "allowed_in": "Raman", "gruneisen_parameter": 1.5, "slope_cm-1_per_GPa": 1.8, "kinetic_energy_and_motion": "Sb 85%"}, {"frequency_cm-1": 176, "symmetry": "B1g", "allowed_in": "neither Raman nor infrared", "gruneisen_parameter": 1.83, "slope_cm-1_per_GPa": 2.5, "kinetic_energy_and_motion": "Ti 100%"}, {"frequency_cm-1": 185, "symmetry": "A2u", "allowed_in": "infrared", "gruneisen_parameter": 1.88, "slope_cm-1_per_GPa": 2.7, "kinetic_energy_and_motion": "Ti 83%, Sb 17%"}, {"frequency_cm-1": 210, "symmetry": "A2u", "allowed_in": "infrared", "gruneisen_parameter": 2.07, "slope_cm-1_per_GPa": 3.4, "kinetic_energy_and_motion": "Ti 77%; stretches Ti–Sb"}, {"frequency_cm-1": 221, "symmetry": "E1g", "allowed_in": "Raman", "gruneisen_parameter": 2.04, "slope_cm-1_per_GPa": 3.5, "kinetic_energy_and_motion": "Ti 87%; stretches Ti–Sb"}, {"frequency_cm-1": 224, "symmetry": "B2g", "allowed_in": "neither Raman nor infrared", "gruneisen_parameter": 2.37, "slope_cm-1_per_GPa": 4.1, "kinetic_energy_and_motion": "Ti 76%, Sb 24%; stretches Ti–Sb"}, {"frequency_cm-1": 225, "symmetry": "E2u", "allowed_in": "neither Raman nor infrared", "gruneisen_parameter": 2.26, "slope_cm-1_per_GPa": 4.0, "kinetic_energy_and_motion": "Ti 76%, Sb 15%; stretches Ti–Sb"}, {"frequency_cm-1": 226, "symmetry": "E2g", "allowed_in": "Raman", "gruneisen_parameter": 2.1, "slope_cm-1_per_GPa": 3.7, "kinetic_energy_and_motion": "Ti 86%; stretches Ti–Sb"}, {"frequency_cm-1": 230, "symmetry": "E2u", "allowed_in": "neither Raman nor infrared", "gruneisen_parameter": 1.81, "slope_cm-1_per_GPa": 3.2, "kinetic_energy_and_motion": "Ti 98%; stretches Ti–Sb"}, {"frequency_cm-1": 233, "symmetry": "E1u", "allowed_in": "infrared", "gruneisen_parameter": 2.05, "slope_cm-1_per_GPa": 3.7, "kinetic_energy_and_motion": "Ti 79%; stretches Ti–Sb"}, {"frequency_cm-1": 238, "symmetry": "E2g", "allowed_in": "Raman", "gruneisen_parameter": 1.66, "slope_cm-1_per_GPa": 3.1, "kinetic_energy_and_motion": "Ti 94%"}, {"frequency_cm-1": 238, "symmetry": "A2g", "allowed_in": "neither Raman nor infrared", "gruneisen_parameter": 1.92, "slope_cm-1_per_GPa": 3.6, "kinetic_energy_and_motion": "Ti 74%, Sb 26%; stretches Ti–Sb"}, {"frequency_cm-1": 244, "symmetry": "E1u", "allowed_in": "infrared", "gruneisen_parameter": 1.86, "slope_cm-1_per_GPa": 3.5, "kinetic_energy_and_motion": "Ti 67%, Sb 29%; stretches Ti–Sb"}, {"frequency_cm-1": 248, "symmetry": "E1g", "allowed_in": "Raman", "gruneisen_parameter": 1.77, "slope_cm-1_per_GPa": 3.4, "kinetic_energy_and_motion": "Ti 89%; stretches Ti–Sb"}, {"frequency_cm-1": 251, "symmetry": "B2u", "allowed_in": "neither Raman nor infrared", "gruneisen_parameter": 1.97, "slope_cm-1_per_GPa": 3.9, "kinetic_energy_and_motion": "Ti 76%, Sb 24%; stretches Ti–Sb"}, {"frequency_cm-1": 253, "symmetry": "E1u", "allowed_in": "infrared", "gruneisen_parameter": 1.87, "slope_cm-1_per_GPa": 3.7, "kinetic_energy_and_motion": "Ti 75%; stretches Ti–Sb"}, {"frequency_cm-1": 256, "symmetry": "E2g", "allowed_in": "Raman", "gruneisen_parameter": 1.84, "slope_cm-1_per_GPa": 3.7, "kinetic_energy_and_motion": "Ti 77%, Sb 23%; stretches Ti–Sb"}, {"frequency_cm-1": 258, "symmetry": "B1u", "allowed_in": "neither Raman nor infrared", "gruneisen_parameter": 2.01, "slope_cm-1_per_GPa": 4.0, "kinetic_energy_and_motion": "Ti 69%, Sb 16%, Cu 15%"}, {"frequency_cm-1": 258, "symmetry": "A1g", "allowed_in": "Raman", "gruneisen_parameter": 1.92, "slope_cm-1_per_GPa": 3.9, "kinetic_energy_and_motion": "Ti 84%, Sb 16%; stretches Ti–Sb"}, {"frequency_cm-1": 302, "symmetry": "B1u", "allowed_in": "neither Raman nor infrared", "gruneisen_parameter": 2.02, "slope_cm-1_per_GPa": 4.8, "kinetic_energy_and_motion": "Ti 99%"}, {"frequency_cm-1": 307, "symmetry": "A2g", "allowed_in": "neither Raman nor infrared", "gruneisen_parameter": 2.01, "slope_cm-1_per_GPa": 4.8, "kinetic_energy_and_motion": "Ti 95%; stretches Ti–Sb"}], "bulk_modulus_GPa": 128, "percent_change_of_axes_for_1_percent_of_volume": {"a": 0.33, "c": 0.34}}, "ground_state": {"method": "r²SCAN", "program": "dft", "energy_above_hull_meV_per_atom": 0, "magnetic_order": "none"}, "notes_on_the_results": {"notes": ["If it's really a metal, free electrons largely hide the infrared lines.", "A separate calculation of its harmonic spectrum, by frozen waves, found no imaginary mode at its own wavevectors."]}, "run_times": {"this_property": ["r²SCAN relaxation in a fixed cell, 5 runs (18 atoms, 324 k-points): from 17 s (4 steps) to 23 s (3 steps) on 16 vCPUs (AMD EPYC), summing to 1.7 min.", "r²SCAN DFPT Γ-point phonons with their ground state, 3 runs (18 atoms, 324 k-points): 35 to 40 min each on 16 vCPUs (AMD EPYC), summing to 1.8 h.", "Together these used 30 vCPU-hours."]}}